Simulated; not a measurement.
{"formula": "LaTa2Co9", "space_group": "R-3m", "property": "orbital make-up of the electronic states", "method": {"name": "r²SCAN, with Löwdin's projections of the states", "program": "our DFT code", "known_error": "In our tests on 61 crystals, our DFT code and VASP agreed within 0.05 eV on a centre and 1 point on a share nine times in ten, but another choice of orbitals often changes a share by 10 to 60% of itself, and typically moves a centre by 0.1 eV, or by 0.3 for an early metal's d and 0.7 for a metal's p."}, "notes": ["Our DFT code projects the states on free atoms' orbitals, made orthogonal by Löwdin's method, and our own script averages over energy, so counts and shares are approximate.", "A shell's centre is the mean energy of the middle 80% of its filled states, over all its element's atoms, and its marks are the means around their 10% and 90% points. Its count includes its share of the bonds, so a formally empty shell has one too.", "Energies are from the Fermi level, and states are counted down to −12 eV, or −17 for La 5d and Ta 5d. A shell may have gaps between its marks, so its centre is a mean and needn't be a level. Weight in a distant band can pull a mark far out, and the centre too.", "Densities of states are of both spins, and are converged to about 5%, except beside narrow peaks and in dips. Those at the Fermi level are averaged over about 0.1 eV, so beside a steep edge they take in its tail.", "The rest of the states lies in shells that aren't named, such as most elements' outer s, or in no orbital, as between the atoms. Most metals' empty p shells aren't projected on, so their neighbours' counts and shares take in part of that weight.", "The d shell of La is wide enough to take in part of the neighbours' states, so its weight in the filled states and at the Fermi level can be too high.", "The f shell of La is empty in the free atom, so its count is mixed in from other states, and its weight in the filled states and at the Fermi level depends much on the projection.", "These states are calculated without spin–orbit coupling, which would split Ta 5d.", "The remaining notes are on the crystal's structure and ground state.", "r²SCAN puts the magnetic metals Cr, Fe and Co too low in energy beside many of their compounds, so one that has been made can seem unstable, most of all where that element is among its competing phases.", "r²SCAN can give a metal moments that are too large, or that the real one lacks, and can choose the wrong order."], "caution": "The crystal's structure or ground state is in some doubt; see the notes after the results.", "structure": {"cell": {"a": 4.84, "c": 23.833}, "sites": [["La", "3a", 0, 0, 0], ["Ta", "6c", 0, 0, 0.1456], ["Co", "3b", 0, 0, 0.5], ["Co", "6c", 0, 0, 0.331], ["Co", "18h", 0.1654, 0.8346, 0.2463]], "relaxed_in": "r²SCAN", "starting_structure": "a guess, made by putting other elements into a known structure and scaling its cell"}, "values": {"filled_shells": {"La 5d": {"electrons_per_atom": 2.8, "centre_eV": -3.06, "lower_mark_eV": -5.4, "upper_mark_eV": -0.8}, "La 4f": {"electrons_per_atom": 0.3, "centre_eV": -2.05, "lower_mark_eV": -4.1, "upper_mark_eV": -0.3}, "Ta 5d": {"electrons_per_atom": 4.1, "centre_eV": -2.72, "lower_mark_eV": -5.2, "upper_mark_eV": -0.5}, "Co 3d": {"electrons_per_atom": 7.7, "centre_eV": -2.66, "lower_mark_eV": -4.5, "upper_mark_eV": -0.8}}, "states_at_the_fermi_level_per_eV_per_atom": 0.94, "mean_states_per_eV_per_atom_in_ranges_from_the_fermi_level": {"−1.5 to 0 eV": 1.0, "−0.3 to 0 eV": 1.0, "0 to 0.3 eV": 1.12, "0 to 1.5 eV": 1.17}, "shares_at_the_fermi_level_percent": {"Co 3d": 75, "Ta 5d": 12, "La 5d": 3, "La 4f": 1, "the rest": 9}, "states_at_the_fermi_level_per_eV_per_atom_of_its_element": {"La 5d": 0.38, "La 4f": 0.091, "Ta 5d": 0.67, "Co 3d": 0.93}}, "ground_state": {"method": "r²SCAN", "program": "our DFT code", "energy_above_hull_meV_per_atom": 105, "magnetic_order": "antiferromagnetic", "kind_of_order_is_decided_in_this_method": false}, "notes_on_the_results": {"notes": ["Within 1.5 eV of the Fermi level the density of states, per eV and atom and averaged over about 0.1 eV, is highest (1.45) at +0.40 eV. Within 1.5 eV of the Fermi level it is lowest (0.84) at the upper end of that range.", "The remaining notes are on the crystal's structure and ground state.", "The magnetic order is undecided, since the lowest states are too close to rank with confidence.", "In its magnetic order, a distortion shifts atoms by up to 0.04 Å, which is averaged out in the structure that is given."]}, "run_times": {"this_property": ["Our DFT code, r²SCAN single point with density of states (24 atoms, 9×9×9 k-mesh, 16×16×16 k-mesh for the density of states, spin-polarised): 33 min on 16 vCPUs (Intel Xeon)."]}}